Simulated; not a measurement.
{"material": "amorphous SiO₂/largely crystalline HfO₂ with an oxide layer of 75% Be and 25% In", "family": "dipole layers between amorphous silica and largely crystalline hafnia", "design": {"dopant": "In", "codopant": "Be", "share": 75}, "added_cations_1e14_per_cm2": {"Be": 5.44, "In": 1.81}, "method": "Learned potentials made this structure. NEP89 quenched the two films, and PET-MAD relaxed them, and then, with every mass set to 25 u, melted the middle of the stack at 5000 K, held it at 3200 K for 4.5 ps, cooled it to 1400 K in 9 ps and then to 100 K, and relaxed it. r²SCAN at 500 eV (PAW, Γ point, dipole correction) then relaxed it for up to 12 steps, towards 0.12 eV/Å. Atoms tagged 0 stayed where the potentials put them, and those tagged 2 moved as one body. The undoped stacks' and crystalline oxides' values were calculated beforehand in the DFT code, with the same PAW files. A threshold shift is the vacuum step of a blank, which is the same stack with a layer of HfO₂, less this stack's.", "check_against_measurements": "This method missed its check: for six elements, differences between mean shifts were 0.32 V off, where 0.25 was allowed and predicting no change gives 0.44. That supports a large change's direction, and not its size. The other quantities are unchecked. No measured shift was compared for Be. No measured shift was compared for In.", "limits": "There is no silicon channel, gate metal or fixed charge, and the layer was put at the interface by hand. The potentials have no explicit long-range electrostatics. PET-MAD's energies favour large dipoles more than r²SCAN's do, so it probably exaggerates differences between layers. The slab's free faces can set its gap. The melt's height is fixed by an assumed volume for each oxide, which the added thickness mostly repeats.", "note": "This is one small glass. Its step scatters from glass to glass by 0.6 to 1.2 V, depending on the layer, so only the mean of many is a prediction. A state's shares are as the DFT code divides it among the atoms, and another division would give other shares.", "zero_of_the_shifts": "The blank only adds HfO₂ to HfO₂, which should shift nothing, yet its vacuum step lies 0.26 ± 0.05 V from that of the stack with no layer, for an unknown cause. So the zero of these shifts is unsure by about that much, and those from the blank were mostly more negative than the measured ones.", "threshold_shift_of_all_cells_V": {"mean": 0.143, "standard_error": 0.076, "cells": 128, "mean_from_the_stack_with_no_layer": 0.407}, "r2SCAN": {"vacuum_step_hafnia_less_silica_eV": -2.146, "slab_gap_eV": 3.662, "highest_filled_state_shares": {"O": 0.94, "Si": 0.03, "Hf": 0.0, "Be": 0.02, "In": 0.0}, "lowest_empty_state_shares": {"O": 0.41, "Si": 0.0, "Hf": 0.59, "Be": 0.0, "In": 0.0}, "threshold_shift_V": 0.587, "largest_force_left_eV_per_angstrom": 0.095, "dopants": {"Be": {"effective_coordination_number": 3.35, "oxygen_bond_angstrom": 1.585, "share_of_its_oxygens_on_Si": 0.33, "share_of_its_oxygens_on_Hf": 0.78}, "In": {"effective_coordination_number": 3.82, "oxygen_bond_angstrom": 2.063, "share_of_its_oxygens_on_Si": 0.5, "share_of_its_oxygens_on_Hf": 0.5}}, "Si_O_Si_bridges": 42, "oxygens_on_one_Si": 12, "O_O_bonds": 0}, "structure_from_the_learned_potentials": {"cell_angstrom": [10.5, 10.5, 28.0], "elements": "O O Si O O O O Si Si O O Si O O O Si O O Si Si Si O O Si O O O Si O O Si Si O O O O O Si Si O O O Si Si O O Si O O Si O O O O O O O O O Si O Si Si O O O O Si Si O O Si O Hf O Hf O Hf Hf O O Hf Hf O O O O Hf O O O O O O O Hf O Hf O Hf O Hf O O Hf O O Hf O O O Hf O Hf O O O O O Hf O O O Hf O O O O Hf Hf O Hf Hf Hf O O O Hf O O O O O Hf O Be O O Be In O O Be O Be O O Be Be O In", "tags": "01110100010100111001001000001100110001001010111011101010000110101111011111221112112122221122211211111212211122222222111112111212122112122221122211111111111111111", "positions_angstrom": [[2.293, 9.936, 7.23], [7.804, 0.687, 10.19], [3.625, 6.785, 11.19], [3.055, 5.304, 10.796], [10.026, 10.475, 7.435], [5.749, 6.861, 14.832], [7.614, 9.796, 6.127], [3.198, 8.731, 6.636], [0.568, 2.601, 8.703], [4.024, 1.646, 12.681], [9.346, 1.275, 5.339], [3.881, 1.289, 11.106], [1.461, 1.271, 8.711], [9.196, 4.045, 5.47], [5.359, 2.726, 14.641], [6.446, 6.397, 9.796], [1.214, 9.297, 16.889], [6.15, 9.936, 8.282], [1.002, 10.329, 8.13], [8.485, 4.327, 15.812], [3.392, 6.002, 7.512], [3.493, 7.612, 7.789], [9.347, 4.864, 11.281], [0.441, 7.893, 5.836], [5.853, 1.203, 6.321], [0.282, 7.858, 7.477], [1.754, 5.787, 7.579], [6.083, 5.442, 6.778], [7.535, 7.51, 10.176], [5.209, 0.487, 10.623], [0.398, 6.431, 8.288], [9.341, 2.633, 6.259], [6.841, 4.912, 10.341], [3.689, 2.717, 10.321], [2.081, 8.043, 5.564], [0.166, 2.857, 7.161], [4.703, 9.292, 6.154], [3.042, 4.078, 9.734], [6.062, 10.117, 6.666], [10.09, 9.16, 5.254], [3.222, 4.047, 13.475], [6.029, 2.026, 8.781], [2.426, 5.449, 13.346], [9.2, 10.286, 6.03], [0.942, 9.433, 9.49], [1.496, 3.759, 9.349], [1.828, 9.374, 10.862], [9.614, 5.577, 7.692], [1.003, 9.19, 12.186], [3.892, 2.619, 13.951], [9.7, 2.461, 9.602], [6.267, 6.156, 8.221], [3.441, 6.666, 12.85], [4.55, 5.86, 6.311], [2.682, 0.253, 10.938], [10.116, 6.56, 5.324], [7.469, 5.895, 6.004], [5.995, 3.833, 6.782], [8.076, 2.392, 7.239], [6.328, 0.591, 9.474], [2.835, 8.077, 10.691], [9.087, 5.544, 6.115], [8.8, 1.851, 10.812], [3.85, 4.76, 8.482], [9.686, 7.27, 12.136], [1.085, 5.487, 12.438], [5.11, 6.866, 10.612], [10.424, 6.044, 11.417], [6.465, 2.39, 7.264], [7.83, 2.94, 11.689], [0.428, 6.443, 9.898], [7.784, 4.588, 11.601], [6.756, 4.294, 19.048], [8.134, 9.127, 18.392], [4.681, 0.491, 20.736], [8.173, 1.753, 22.315], [8.913, 5.601, 16.681], [1.071, 3.286, 18.472], [1.923, 0.632, 15.999], [6.419, 2.904, 22.744], [7.253, 5.568, 12.815], [5.002, 8.848, 14.674], [9.92, 4.339, 21.213], [10.063, 1.9, 19.086], [4.681, 5.741, 20.731], [9.926, 0.462, 22.689], [1.17, 0.496, 20.732], [4.675, 7.0, 22.312], [1.455, 6.756, 17.163], [4.551, 4.937, 16.31], [9.929, 8.154, 22.742], [8.177, 8.469, 20.929], [4.678, 8.468, 20.924], [2.992, 9.584, 14.876], [9.457, 3.994, 14.579], [4.674, 1.753, 22.315], [8.419, 9.075, 16.492], [4.755, 4.382, 18.273], [6.254, 9.48, 19.122], [6.645, 1.372, 16.167], [1.605, 1.325, 17.919], [1.171, 1.754, 22.314], [5.962, 8.916, 13.033], [1.17, 3.22, 20.922], [1.173, 7.004, 22.309], [4.124, 7.812, 16.411], [1.122, 4.048, 16.752], [8.244, 2.511, 18.775], [6.43, 0.463, 22.687], [4.673, 3.215, 20.92], [2.923, 5.711, 22.674], [9.926, 9.591, 21.216], [8.169, 5.746, 20.732], [2.922, 4.334, 21.21], [8.171, 3.22, 20.924], [1.165, 5.744, 20.729], [7.0, 7.362, 18.193], [2.935, 8.843, 19.046], [0.249, 8.347, 14.524], [9.341, 9.82, 14.965], [2.923, 3.951, 19.042], [2.924, 8.151, 22.74], [5.654, 10.209, 15.928], [4.791, 8.185, 18.427], [9.738, 4.327, 19.072], [6.424, 5.711, 22.688], [9.602, 7.447, 18.796], [6.424, 8.153, 22.746], [1.895, 7.97, 15.485], [6.429, 9.586, 21.218], [8.181, 0.496, 20.733], [1.034, 8.159, 18.562], [8.343, 5.934, 18.549], [6.422, 4.338, 21.215], [6.95, 4.597, 15.282], [9.921, 2.905, 22.742], [2.924, 0.462, 22.682], [8.175, 7.001, 22.316], [2.922, 2.903, 22.74], [7.623, 0.815, 17.902], [10.197, 9.792, 19.058], [1.176, 8.471, 20.918], [9.92, 5.712, 22.684], [2.927, 9.587, 21.215], [5.601, 2.847, 17.136], [0.547, 0.68, 19.091], [8.087, 1.037, 14.826], [4.578, 6.318, 18.42], [5.558, 3.838, 15.759], [9.478, 2.198, 13.729], [9.804, 1.344, 11.97], [8.86, 9.326, 13.167], [10.324, 8.525, 12.848], [0.238, 0.842, 15.033], [1.467, 5.417, 16.297], [2.021, 5.945, 14.876], [8.315, 3.045, 16.834], [6.635, 5.728, 14.219], [4.817, 6.422, 15.995], [2.921, 2.004, 15.09], [7.589, 8.071, 12.112]]}, "structure_after_r2SCAN": {"cell_angstrom": [10.5, 10.5, 28.0], "elements": "O O Si O O O O Si Si O O Si O O O Si O O Si Si Si O O Si O O O Si O O Si Si O O O O O Si Si O O O Si Si O O Si O O Si O O O O O O O O O Si O Si Si O O O O Si Si O O Si O Hf O Hf O Hf Hf O O Hf Hf O O O O Hf O O O O O O O Hf O Hf O Hf O Hf O O Hf O O Hf O O O Hf O Hf O O O O O Hf O O O Hf O O O O Hf Hf O Hf Hf Hf O O O Hf O O O O O Hf O Be O O Be In O O Be O Be O O Be Be O In", "tags": "01110100010100111001001000001100110001001010111011101010000110101111011111221112112122221122211211111212211122222222111112111212122112122221122211111111111111111", "positions_angstrom": [[2.293, 9.936, 7.23], [7.827, 0.629, 10.132], [3.692, 6.741, 11.168], [3.139, 5.244, 10.81], [10.026, 10.475, 7.435], [5.825, 6.705, 14.761], [7.614, 9.796, 6.127], [3.198, 8.731, 6.636], [0.568, 2.601, 8.703], [3.985, 1.545, 12.627], [9.346, 1.275, 5.339], [3.884, 1.23, 11.048], [1.461, 1.271, 8.711], [9.196, 4.045, 5.47], [5.441, 2.554, 14.532], [6.503, 6.305, 9.79], [1.299, 9.152, 16.754], [6.15, 9.936, 8.282], [1.002, 10.329, 8.13], [8.58, 4.177, 15.664], [3.392, 6.002, 7.512], [3.493, 7.612, 7.789], [9.381, 4.759, 11.18], [0.441, 7.893, 5.836], [5.853, 1.203, 6.321], [0.282, 7.858, 7.477], [1.754, 5.787, 7.579], [6.083, 5.442, 6.778], [7.648, 7.366, 10.138], [5.242, 0.461, 10.615], [0.398, 6.431, 8.288], [9.341, 2.633, 6.259], [6.863, 4.793, 10.286], [3.689, 2.663, 10.279], [2.081, 8.043, 5.564], [0.166, 2.857, 7.161], [4.703, 9.292, 6.154], [3.058, 4.041, 9.719], [6.062, 10.117, 6.666], [10.09, 9.16, 5.254], [3.336, 3.972, 13.396], [6.029, 2.026, 8.781], [2.478, 5.334, 13.257], [9.2, 10.286, 6.03], [0.951, 9.392, 9.46], [1.5, 3.752, 9.364], [1.875, 9.288, 10.794], [9.614, 5.577, 7.692], [1.081, 9.051, 12.125], [3.95, 2.527, 13.887], [9.691, 2.45, 9.563], [6.267, 6.156, 8.221], [3.44, 6.635, 12.828], [4.55, 5.86, 6.311], [2.714, 0.17, 10.861], [10.116, 6.56, 5.324], [7.469, 5.895, 6.004], [5.995, 3.833, 6.782], [8.076, 2.392, 7.239], [6.342, 0.584, 9.455], [2.913, 8.012, 10.608], [9.087, 5.544, 6.115], [8.834, 1.765, 10.754], [3.85, 4.76, 8.482], [9.746, 7.111, 12.153], [1.137, 5.308, 12.355], [5.204, 6.803, 10.659], [10.467, 5.917, 11.375], [6.465, 2.39, 7.264], [7.884, 2.834, 11.665], [0.474, 6.41, 9.893], [7.83, 4.476, 11.535], [6.847, 4.151, 18.886], [8.219, 8.996, 18.239], [4.764, 0.344, 20.565], [8.256, 1.606, 22.144], [9.002, 5.465, 16.518], [1.149, 3.126, 18.321], [2.016, 0.487, 15.863], [6.502, 2.757, 22.573], [7.315, 5.46, 12.745], [5.057, 8.672, 14.572], [10.002, 4.192, 21.042], [10.131, 1.75, 18.947], [4.763, 5.594, 20.56], [10.009, 0.315, 22.518], [1.252, 0.349, 20.561], [4.758, 6.853, 22.141], [1.502, 6.592, 17.052], [4.621, 4.737, 16.163], [10.011, 8.007, 22.571], [8.259, 8.322, 20.758], [4.76, 8.321, 20.753], [3.066, 9.456, 14.767], [9.534, 3.858, 14.419], [4.756, 1.606, 22.144], [8.51, 8.906, 16.352], [4.839, 4.205, 18.117], [6.328, 9.344, 18.963], [6.712, 1.178, 16.031], [1.684, 1.166, 17.788], [1.253, 1.607, 22.143], [6.05, 8.786, 12.967], [1.253, 3.073, 20.752], [1.255, 6.857, 22.138], [4.122, 7.617, 16.271], [1.144, 3.894, 16.612], [8.319, 2.364, 18.61], [6.512, 0.316, 22.516], [4.756, 3.068, 20.749], [3.005, 5.564, 22.504], [10.008, 9.444, 21.045], [8.251, 5.599, 20.561], [3.004, 4.187, 21.039], [8.253, 3.072, 20.754], [1.247, 5.597, 20.558], [7.096, 7.234, 18.04], [3.032, 8.676, 18.893], [0.326, 8.203, 14.425], [9.444, 9.679, 14.853], [2.994, 3.825, 18.882], [3.006, 8.004, 22.57], [5.722, 10.0, 15.87], [4.894, 8.033, 18.267], [9.822, 4.185, 18.915], [6.506, 5.564, 22.517], [9.687, 7.301, 18.659], [6.506, 8.006, 22.575], [1.983, 7.816, 15.372], [6.511, 9.439, 21.047], [8.264, 0.349, 20.563], [1.114, 8.012, 18.418], [8.432, 5.801, 18.381], [6.504, 4.191, 21.044], [7.029, 4.435, 15.177], [10.003, 2.758, 22.571], [3.006, 0.315, 22.512], [8.257, 6.854, 22.145], [3.005, 2.756, 22.569], [7.721, 0.651, 17.754], [10.273, 9.656, 18.895], [1.258, 8.324, 20.747], [10.002, 5.565, 22.514], [3.009, 9.44, 21.044], [5.72, 2.669, 17.025], [0.617, 0.541, 18.925], [8.154, 0.875, 14.708], [4.765, 6.151, 18.227], [5.665, 3.659, 15.645], [9.558, 2.039, 13.626], [9.876, 1.216, 11.852], [8.952, 9.231, 13.059], [10.404, 8.385, 12.785], [0.329, 0.714, 14.919], [1.472, 5.275, 16.174], [2.034, 5.788, 14.779], [8.431, 2.894, 16.685], [6.709, 5.584, 14.144], [4.871, 6.239, 15.902], [2.992, 1.932, 15.046], [7.679, 7.942, 12.059]]}, "run_times": ["melt and quench of 2 cells with the learned potential PET-MAD, 64 runs (161 atoms): 4,097 to 6,039 s each on 4 vCPUs (AMD EPYC).", "r²SCAN relaxation, 128 runs (161 atoms): 120 to 942 s each on 16 vCPUs (AMD EPYC, Intel Xeon).", "HSE06 single point, 4 runs (161 atoms): 430 to 622 s each on 16 vCPUs (AMD EPYC)."]}